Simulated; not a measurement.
{"formula": "SnSe", "space_group": "Pnma", "property": "the band gap in LAK, TASK, mTASK or HLE17, semilocal stand-ins for a hybrid", "method": {"name": "a meta-GGA made for gaps, starting from the crystal as relaxed in r²SCAN+rVV10", "program": "VASP 6.6.1", "settings": {"functional": "TASK"}, "run_in": "TASK", "in_general": "Each meta-GGA is self-consistent on the ground state's structure and magnetic order, without spin–orbit coupling. In our tests against measured gaps, mean errors for s–p semiconductors and wide-gap insulators were: TASK +0.1 and −0.5 eV, mTASK +0.4 and +0.5, LAK −0.2 and −2.4, HLE17 −0.3 and −1.7, and r²SCAN −0.6 and −2.5. All were low for oxides with empty d shells, and TASK averaged −0.7 in oxides and fluorides. VASP gives the levels, and our own scripts find the band edges. Any check in GPAW calls Libxc through a wrapper of our own for LAK and HLE17, and makes some of its PAW files afresh."}, "values": {"band_gap_in_TASK_in_eV": 1.43, "excess_of_the_least_direct_gap_over_the_band_gap_in_TASK_in_eV": 0.34}, "structure": {"cell": {"a": 11.528, "b": 4.121, "c": 4.576}, "sites": [["Sn", "4c", 0.1179, 0.25, 0.1161], ["Se", "4c", 0.3536, 0.25, 0.0145]], "relaxed_in": "r²SCAN+rVV10", "starting_structure": "a calculated one from the Materials Project"}, "notes_on_the_results": {"notes": ["Band gap in TASK, by VASP, on the structure that r²SCAN+rVV10 gave: 1.43 eV, indirect, from a point near k = (0, 0, 0.34) to a point near k = (0, 0.33, 0). The least direct gap is 1.77 eV, at a point near k = (0, 0.32, 0). Here k is in the reciprocal axes of the conventional cell.", "Band gap in r²SCAN+rVV10 itself, by our DFT code in the ground state: 0.87 eV, indirect, from a point near k = (0, 0, 0.33) to a point near k = (0, 0.32, 0)."]}, "run_times": {"this_calculation": ["VASP, TASK ground state and band-edge search (8 atoms, 48 k-points): 3.9 min on 16 vCPUs (Intel Xeon)."]}}